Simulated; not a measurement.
{"formula": "Y2CrPt3Si4", "space_group": "P-4m2", "property": "Bader charges", "method": {"name": "r²SCAN, with Bader's analysis of the density", "program": "our DFT code", "known_error": "In our tests on over 100 crystals, our DFT code's and VASP's mean charges of an element differed by 0.01 e in the median, and by about 0.3 e at most, in perchlorates, where our DFT code's match a calculation with all the electrons."}, "notes": ["Sites are numbered by element in the order of the structure's list, and are given only where an element's atoms differ by 0.05 e or more.", "A Bader charge is not an oxidation state: in a salt it's usually smaller, and in an alloy it also counts how the atoms share the space.", "Our own script averages the atoms' charges, and gives any maximum of the density on a bond between two like atoms of a non-metal or metalloid to those atoms.", "Electrons between the atoms, as in an electride, count as an atom's unless the density has a maximum there.", "The values leave out spin–orbit coupling.", "The remaining notes are on the crystal's structure and ground state.", "r²SCAN can give a metal moments that are too large, or that the real one lacks, and can choose the wrong order."], "structure": {"cell": {"a": 4.081, "c": 10.244}, "sites": [["Y", "2g", 0, 0.5, 0.2501], ["Cr", "1a", 0, 0, 0], ["Pt", "1b", 0.5, 0.5, 0], ["Pt", "2g", 0, 0.5, 0.6262], ["Si", "1c", 0.5, 0.5, 0.5], ["Si", "1d", 0, 0, 0.5], ["Si", "2g", 0, 0.5, 0.862]], "relaxed_in": "r²SCAN", "starting_structure": "a calculated one from the Alexandria database"}, "values": {"mean_charges_e": {"Y": 1.8, "Cr": 0.63, "Pt": -2.17, "Si": 0.57}, "charges_of_unlike_sites_e": {"Pt1": -1.71, "Pt2": -2.39, "Si1": 1.16, "Si2": 1.16, "Si3": -0.02}, "mean_basin_volumes_Å3": {"Y": 14.8, "Cr": 12.5, "Pt": 25.1, "Si": 13.3}}, "ground_state": {"method": "r²SCAN", "program": "our DFT code", "energy_above_hull_meV_per_atom": 0, "magnetic_order": "antiferromagnetic"}, "run_times": {"this_property": ["Our DFT code, r²SCAN single point with Bader charges (20 atoms, 288 k-points, spin-polarised): 62 s on 16 vCPUs (AMD EPYC)."]}}